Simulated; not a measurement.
{"formula": "Na2IrO3", "space_group": "C2/m", "property": "the optical frequencies, with the atoms that move in each", "method": {"name": "lattice dynamics at Γ, starting from the crystal as relaxed in rev-vdW-DF2", "program": "VASP 6.6.1", "run_in": "rev-vdW-DF2", "as_run": ["VASP calculated the vibrations at Γ from displacements in rev-vdW-DF2, for the relaxed crystal, in its magnetic order."], "in_general": "The harmonic frequencies at the zone centre of the primitive cell are calculated in the ground state's own method and magnetic order, for a metal or an insulator. They leave out the longitudinal shift, anharmonicity and the rest of the zone, so they can't show that a crystal is stable. Against 15 or more crystals' measurements, r²SCAN's and HSE06's highest frequency was typically 2 or 3% off, more if soft. Our DFT code gives the force constants, or VASP the forces on displaced atoms, from which our own scripts take them. The scripts impose the crystal's symmetry and the acoustic sum rule, and find the modes.", "caveats": ["The ground state's runs didn't search the filling of the open d or f shell, so a state of lower energy, perhaps with a gap, may have been missed."]}, "notes": ["VASP calculated the vibrations at Γ from displacements in rev-vdW-DF2, for the relaxed crystal, in its magnetic order."], "values": {"lowest_optical_vibration_at_Γ_in_cm⁻¹": 122, "highest_vibration_at_Γ_without_the_longitudinal_shift_in_cm⁻¹": 530}, "structure": {"cell": {"a": 5.495, "b": 9.484, "c": 5.574, "beta": 109.53}, "sites": [["Na", "2a", 0, 0, 0], ["Na", "2d", 0, 0.5, 0.5], ["Na", "4g", 0, 0.3405, 0], ["Ir", "4h", 0, 0.1668, 0.5], ["O", "4i", 0.2045, 0, 0.7082], ["O", "8j", 0.2462, 0.1842, 0.2945]], "relaxed_in": "rev-vdW-DF2", "starting_structure": "a calculated one from the Materials Project"}, "notes_on_the_results": {"notes": ["Optical vibrations at Γ in cm⁻¹, each with the element that has the largest share of its kinetic energy: 122 (87% Na), 151 (76% Na), 151 (87% Na), 153 (83% Ir), 174 (87% Na), 187 (89% Ir), 191 (74% Ir), 196 (87% Na), 209 (86% Na), 222 (68% Na), 229 (65% Na), 244 (88% Na), 262 (87% Na), 263 (96% Na), 277 (90% Na), 357 (96% O), 359 (86% O), 366 (69% O), 382 (93% O), 384 (94% O), 389 (97% O), 401 (78% O), 415 (69% O), 419 (94% O), 423 (94% O), 443 (94% O), 464 (99% O), 465 (99% O), 469 (100% O), 472 (81% O), 499 (91% O), 501 (91% O), 530 (100% O).", "Each element's frequency in cm⁻¹, if one of its atoms moved in every primitive cell, all in step, with the other atoms held, as a root mean square over sites and directions: Na 232, Ir 201 and O 417. The root mean square of all the frequencies at Γ, with the three acoustic ones as zero, is 334 cm⁻¹."]}, "run_times": {"this_calculation": ["VASP, rev-vdW-DF2 forces in one displaced cell for Γ phonons, 22 runs (12 atoms, 9×9×9 k-mesh, spin-polarised): 10 to 69 min each on 16 vCPUs, summing to 11 h."]}}